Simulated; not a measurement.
{"molecule": "SF3Cl", "what": "The cross section and rate for the ionisation of chlorotrifluorosulfur by electrons, with its polarisability, in the gas", "formula": "ClF3S", "about": "Each species is calculated as one molecule in vacuum, in its lowest form found. Molecules are chosen to fill series, and some have never been made.", "series": ["The ions of MF3Cl, in the gas", "The ions of SF3X, in the gas", "The ions of SFₙCl, in the gas", "The ions of SF₄₋ₙClₙ, in the gas"], "method": {"structure": "The lowest form found of the neutral, a singlet, from starts that the learned potential OrbMol-v2 proposed. It was relaxed in ωB97X-D3(BJ), in PySCF.", "cross_section": "The binary-encounter-Bethe (BEB) model of Kim and Rudd (Phys. Rev. A 50, 3954), a formula with no fitted constant, on the binding and kinetic energies of Hartree–Fock orbitals from PySCF 2.15.1. Those are in def2-TZVP. The level with the largest share (92%) of the orbital that ωB97X-D3(BJ)'s ion lacks is moved to ωB97M-V's vertical ionisation energy, as is any that lies above that, and the others keep Hartree–Fock's energies, which are often too deep. The rates depend strongly on those levels, so they're rougher than the peak. It's the total over all the ions that a collision gives, but leaves out excitation followed by autoionisation. Orbitals of like energies are listed together. Atoms beyond Ne have that basis uncontracted, and SBKJC core potentials, after Huo and Kim (Chem. Phys. Lett. 319, 576). Ionisation from those cores is left out.", "on_G₀W₀'s_levels": "The same sum, on ωB97X-D3(BJ)'s orbitals in that basis, with their binding energies from PySCF's G₀W₀ (density-fitted, by analytic continuation), and with no level moved. Each estimates a band of the photoelectron spectrum, without spin–orbit coupling, though beyond about 20 eV a real band often breaks up into satellites. Levels that DFT puts deeper than 40 eV only keep DFT's energies, and are marked so. A level's make-up is Löwdin's, in the free atoms' orbitals.", "dipole_and_polarisability": "ωB97M-V without its VV10 term, in PySCF, with all electrons in x2c-TZVPPall and diffuse functions. The polarisability is the electronic part alone, from the dipole in small static fields."}, "checks_against_measurements": ["On 13 measured peak cross sections of main-group molecules (etchants, CO2 and halides of Si, Ga, Ge and Sn), BEB on Hartree–Fock's levels is off by a mean of 1.54 Å² (20.6%), and it misses the limits that were set beforehand (20% in values, 50% in their differences, and 85% of those with the right sign). Its mean signed error is -9.8%, and its largest is 3.71 Å². Its differences between related molecules are 38% off, and 10 of the 11 that are clearly not zero have the right sign. On those 13, BEB on G₀W₀'s levels is off by 22.7%, and misses the limits too. On 7 more (alcohols, oxides of nitrogen and C2H2), which are too few to judge, the two are off by 12.5% and 20.6%, or 16.1% and 19.5% with a rough value for SiMe4.", "The rates, and the cross sections away from the peak, aren't checked.", "On 240 measured photoelectron bands up to 20 eV, of 50 small closed-shell molecules with no metal (matched in order), G₀W₀ is off by a mean of 0.24 eV (1.6%) and at most 1.0 eV, which passes the limit of 3% that was set beforehand. On 58 measured first bands of closed shells, many with heavy atoms, G₀W₀ is off by a mean of 0.15 eV (1.3%) and at most 0.5 eV, which passes the limit of 3% that was set beforehand. Radicals' aren't checked.", "On 16 measured polarisabilities (of hydrides, halides, three metallocenes and OsO4), ωB97M-V is off by a mean of 0.31 Å³ (3.6%), which passes the limit of 6% that was set beforehand, as do its trends. It had no case like this one, so this counts as unchecked."], "vertical_ionisation_energy_eV": {"ωB97M-V": 12.13, "PBE0-D3(BJ)": 11.98, "r²SCAN-D4": 11.75, "B2GP-PLYP-D3(BJ)": 12.2, "CCSD(T)": 12.24}, "Hartree–Fock_orbitals_[binding_eV,kinetic_eV,electrons]": [[13.2, 50.1, 2, "moved to the ionisation energy"], [14.0, 33.3, 2], [14.7, 33.7, 2], [16.3, 63.8, 2], [17.4, 92.0, 2], [17.9, 85.8, 2], [18.7, 76.9, 4], [20.2, 77.4, 2], [21.7, 63.6, 4], [22.4, 71.7, 2], [27.5, 46.2, 2], [32.8, 22.2, 2], [43.6, 101.9, 4], [46.9, 91.3, 2], [716.5, 1013.4, 6]], "BEB_cross_section_Å²": {"15 eV": 0.26, "20 eV": 1.31, "30 eV": 3.77, "50 eV": 6.52, "70 eV": 7.6, "100 eV": 8.0, "200 eV": 7.08, "500 eV": 4.54, "1000 eV": 2.85}, "its_peak": {"eV": 102, "Å²": 8.0}, "BEB_rate_coefficient_for_Maxwellian_electrons_m³_per_s": {"kT = 2 eV": {"value": 4e-17, "with_the_methods'_highest_and_lowest_ionisation_energies": [3.9e-17, 4.6e-17]}, "kT = 3 eV": {"value": 5.2e-16, "with_the_methods'_highest_and_lowest_ionisation_energies": [5.1e-16, 5.6e-16]}, "kT = 5 eV": {"value": 5e-15, "with_the_methods'_highest_and_lowest_ionisation_energies": [4.9e-15, 5.2e-15]}, "kT = 10 eV": {"value": 3.6e-14, "with_the_methods'_highest_and_lowest_ionisation_energies": [3.6e-14, 3.7e-14]}}, "on_G₀W₀'s_levels": {"G₀W₀_levels_[binding_eV,kinetic_eV,electrons,make-up]": [[12.3, 61.2, 2, "45% F 2p, 22% S 3p"], [12.9, 40.4, 2, "81% Cl 3p"], [13.6, 36.0, 2, "81% Cl 3p"], [14.7, 76.5, 2, "78% F 2p"], [14.9, 93.7, 2, "99% F 2p"], [15.7, 82.7, 2, "91% F 2p"], [16.3, 72.9, 4, "80% F 2p"], [17.6, 77.9, 2, "94% F 2p"], [19.0, 54.5, 2, "58% F 2p, 25% S 3p"], [19.8, 61.0, 2, "57% F 2p"], [19.9, 70.3, 2, "72% F 2p"], [24.3, 47.5, 2, "29% F 2p, 28% S 3s"], [28.3, 25.1, 2, "62% Cl 3s"], [37.3, 101.5, 4, "86% F 2s"], [40.3, 87.0, 2, "74% F 2s"], [674.6, 1012.8, 6, "100% F 1s", "DFT's"]], "BEB_cross_section_Å²": {"15 eV": 0.371, "20 eV": 1.85, "30 eV": 4.78, "50 eV": 7.85, "70 eV": 8.98, "100 eV": 9.34, "200 eV": 8.16, "500 eV": 5.18, "1000 eV": 3.24}, "its_peak": {"eV": 98, "Å²": 9.34}, "BEB_rate_coefficient_for_Maxwellian_electrons_m³_per_s": {"kT = 2 eV": 5.6e-17, "kT = 3 eV": 7.1e-16, "kT = 5 eV": 6.7e-15, "kT = 10 eV": 4.6e-14}, "agreement": "Its first level, at 12.26 eV, is 1% above ωB97M-V's vertical ionisation energy. Its peak is 17% above that on Hartree–Fock's levels, and its rate at kT = 3 eV is 38% above theirs."}, "in_ωB97M-V": {"dipole_moment_D": 0.73, "mean_polarisability_Å³": 6.29}, "atoms_in_ωB97X-D3(BJ)_Å": "S 0.000 0.000 0.000; F -0.097 -1.661 -0.057; F 0.019 1.645 0.253; F 0.243 -0.153 1.540; Cl -1.998 0.087 -0.160", "run_times": ["ωB97X-D3(BJ) relaxations of a neutral species, with its vibrations, and its single points in four functionals and with spin–orbit coupling, and its ions at that structure, its Hartree–Fock orbitals and its dipole in small fields, in PySCF (5 atoms): 327 s on 4 vCPUs (AMD EPYC).", "ωB97X-D3(BJ) single points of a neutral and its cation, with the neutral's Hartree–Fock orbitals and G0W0 levels, in PySCF (5 atoms): 39 s on 4 vCPUs (AMD EPYC)."]}